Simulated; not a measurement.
{"material": "amorphous Zn₀.₉Zr₀.₁O₁.₁ on 4H-SiC", "family": "amorphous insulators on GaN and silicon carbide", "design": {"channel": "4H-SiC", "host": "Zn", "guest": "Zr", "share": 0.1, "nitrogen": 0}, "what": "one periodic stack of amorphous Zn₀.₉Zr₀.₁O₁.₁ and 4H-SiC(0001), with two interfaces", "formula": "Zn54Zr6C120H24O78Si120", "method": "Quenched from the melt with the learned potential PET-MAD, and partly relaxed in r²SCAN with the channel's inner planes held. The barriers use this stack's line-up, HSE06 edges for the channel, and dielectric-dependent PBE0 edges for the vibrating glass. The channel is two mirrored halves, whose backs are capped with hydrogen and face each other across a gap.", "check_against_measurements": {"summary": "Barriers for holes were compared with 18 photoemission values from three groups, mostly of simple oxides on GaN. A change of insulator within one group's values was 0.63 eV off, against 1.03 eV for predicting no change, but among the metal oxides alone it was hardly better than predicting no change. Barriers for electrons failed the same check (1.6 eV off, no better than no change), and oxynitrides, the interface's own dipole and the other properties are unchecked.", "properties": {"barrier for holes": {"bar": "missed, with an error in a change of 0.63 eV, where 0.5 was allowed and predicting no change gives 1.03", "least_change_taken_as_resolved": "0.65 eV"}}, "failed": {"barrier for electrons": "an error in a change of 1.63 eV, against a bar of 0.50 and 1.60 for predicting no change"}}, "known_limit": "Against 12 measured cases on GaN and SiC, ten of this method's conduction edges were within about 0.8 eV, as often high as low. MgO's was about 3 eV too low, and that of an oxide of Al and Ti 1.5 eV too high. So a change in the barrier for electrons between insulators was no better than predicting none.", "caveats": ["By our own rule, a cell is partly crystallised if its cations' strongest Bragg peak is over half a perfect crystal's. Glassy ones have 0.15 to 0.4 of it, and some lie between.", "The hybrid's gaps of these glasses can miss those of real films by about 2 eV either way. Silica's is 9.9 eV against a measured 8.9 (Afanas'ev and Stesmans, 2000), and MgO's barriers on GaN are 2.3 eV for holes and 0.1 for electrons, against a measured 1.2 and 2.8 (Supardan and colleagues, 2019)."], "quench_ps": 14.4, "partly_crystallised": false, "strongest_bragg_peak_of_the_cations": 0.225, "barriers_ev": {"electrons": -1.184, "holes": 1.356}, "r2scan_gap_at_one_k_point_ev": 1.497, "largest_force_left_ev_angstrom": 0.329, "structure_from_learned_potential": {"lattice_angstrom": [[9.228, 5.328, 0.0], [-9.228, 5.328, 0.0], [0.0, 0.0, 47.549]], "sites_fractional": [["Si", 0.9996, 0.507, 0.5759], ["Si", 0.1631, 0.8364, 0.5764], ["Si", 0.9993, 0.004, 0.5752], ["Si", 0.1671, 0.3402, 0.5768], ["Si", 0.331, 0.6748, 0.5771], ["Si", 0.3344, 0.1717, 0.5774], ["Si", 0.5018, 0.5047, 0.5778], ["Si", 0.6641, 0.8384, 0.5758], ["Si", 0.4978, 0.0017, 0.5761], ["Si", 0.6659, 0.3379, 0.5776], ["Si", 0.8309, 0.6705, 0.5757], ["Si", 0.8345, 0.1711, 0.576], ["C", 0.1657, 0.6717, 0.5627], ["C", 0.3318, 0.0033, 0.5637], ["C", 0.1676, 0.1723, 0.5635], ["C", 0.3347, 0.5063, 0.5645], ["C", 0.4983, 0.8369, 0.5627], ["C", 0.5005, 0.3379, 0.5638], ["C", 0.6649, 0.6709, 0.5633], ["C", 0.8322, 0.0037, 0.5626], ["C", 0.6659, 0.1706, 0.5639], ["C", 0.8309, 0.5031, 0.5633], ["C", 0.998, 0.8362, 0.5627], ["C", 0.0004, 0.3387, 0.5633], ["Si", 0.1667, 0.6675, 0.5234], ["Si", 0.333, 0.0005, 0.5237], ["Si", 0.1672, 0.1679, 0.5236], ["Si", 0.3337, 0.5011, 0.5241], ["Si", 0.4995, 0.8337, 0.5233], ["Si", 0.5001, 0.3342, 0.5239], ["Si", 0.6661, 0.6671, 0.5235], ["Si", 0.833, 0.0005, 0.5232], ["Si", 0.6663, 0.1674, 0.5238], ["Si", 0.8325, 0.5002, 0.5235], ["Si", 0.9997, 0.8335, 0.5232], ["Si", 0.0002, 0.3342, 0.5235], ["C", 0.1667, 0.5, 0.5103], ["C", 0.3333, 0.8333, 0.5103], ["C", 0.1667, 1.0, 0.5103], ["C", 0.3333, 0.3333, 0.5103], ["C", 0.5, 0.6667, 0.5103], ["C", 0.5, 0.1667, 0.5103], ["C", 0.6667, 0.5, 0.5103], ["C", 0.8333, 0.8333, 0.5103], ["C", 0.6667, 1.0, 0.5103], ["C", 0.8333, 0.3333, 0.5103], ["C", 0.0, 0.6667, 0.5103], ["C", 0.0, 0.1667, 0.5103], ["Si", 0.1667, 0.5, 0.4704], ["Si", 0.3333, 0.8333, 0.4704], ["Si", 0.1667, 1.0, 0.4704], ["Si", 0.3333, 0.3333, 0.4704], ["Si", 0.5, 0.6667, 0.4704], ["Si", 0.5, 0.1667, 0.4704], ["Si", 0.6667, 0.5, 0.4704], ["Si", 0.8333, 0.8333, 0.4704], ["Si", 0.6667, 1.0, 0.4704], ["Si", 0.8333, 0.3333, 0.4704], ["Si", 0.0, 0.6667, 0.4704], ["Si", 0.0, 0.1667, 0.4704], ["C", 0.1667, 0.6667, 0.4572], ["C", 0.3333, 0.0, 0.4572], ["C", 0.1667, 0.1667, 0.4572], ["C", 0.3333, 0.5, 0.4572], ["C", 0.5, 0.8333, 0.4572], ["C", 0.5, 0.3333, 0.4572], ["C", 0.6667, 0.6667, 0.4572], ["C", 0.8333, 0.0, 0.4572], ["C", 0.6667, 0.1667, 0.4572], ["C", 0.8333, 0.5, 0.4572], ["C", 0.0, 0.8333, 0.4572], ["C", 0.0, 0.3333, 0.4572], ["Si", 0.1667, 0.6667, 0.4175], ["Si", 0.3333, 0.0, 0.4175], ["Si", 0.1667, 0.1667, 0.4175], ["Si", 0.3333, 0.5, 0.4175], ["Si", 0.5, 0.8333, 0.4175], ["Si", 0.5, 0.3333, 0.4175], ["Si", 0.6667, 0.6667, 0.4175], ["Si", 0.8333, 0.0, 0.4175], ["Si", 0.6667, 0.1667, 0.4175], ["Si", 0.8333, 0.5, 0.4175], ["Si", 0.0, 0.8333, 0.4175], ["Si", 0.0, 0.3333, 0.4175], ["C", 1.0, 0.5, 0.4043], ["C", 0.1667, 0.8333, 0.4043], ["C", 0.0, 0.0, 0.4043], ["C", 0.1667, 0.3333, 0.4043], ["C", 0.3333, 0.6667, 0.4043], ["C", 0.3333, 0.1667, 0.4043], ["C", 0.5, 0.5, 0.4043], ["C", 0.6667, 0.8333, 0.4043], ["C", 0.5, 1.0, 0.4043], ["C", 0.6667, 0.3333, 0.4043], ["C", 0.8333, 0.6667, 0.4043], ["C", 0.8333, 0.1667, 0.4043], ["Si", 1.0, 0.5, 0.3645], ["Si", 0.1667, 0.8333, 0.3645], ["Si", 0.0, 0.0, 0.3645], ["Si", 0.1667, 0.3333, 0.3645], ["Si", 0.3333, 0.6667, 0.3645], ["Si", 0.3333, 0.1667, 0.3645], ["Si", 0.5, 0.5, 0.3645], ["Si", 0.6667, 0.8333, 0.3645], ["Si", 0.5, 1.0, 0.3645], ["Si", 0.6667, 0.3333, 0.3645], ["Si", 0.8333, 0.6667, 0.3645], ["Si", 0.8333, 0.1667, 0.3645], ["C", 0.1667, 0.6667, 0.3513], ["C", 0.3333, 0.0, 0.3513], ["C", 0.1667, 0.1667, 0.3513], ["C", 0.3333, 0.5, 0.3513], ["C", 0.5, 0.8333, 0.3513], ["C", 0.5, 0.3333, 0.3513], ["C", 0.6667, 0.6667, 0.3513], ["C", 0.8333, 0.0, 0.3513], ["C", 0.6667, 0.1667, 0.3513], ["C", 0.8333, 0.5, 0.3513], ["C", 0.0, 0.8333, 0.3513], ["C", 0.0, 0.3333, 0.3513], ["H", 0.1667, 0.6667, 0.3288], ["H", 0.3333, 0.0, 0.3288], ["H", 0.1667, 0.1667, 0.3288], ["H", 0.3333, 0.5, 0.3288], ["H", 0.5, 0.8333, 0.3288], ["H", 0.5, 0.3333, 0.3288], ["H", 0.6667, 0.6667, 0.3288], ["H", 0.8333, 0.0, 0.3288], ["H", 0.6667, 0.1667, 0.3288], ["H", 0.8333, 0.5, 0.3288], ["H", 0.0, 0.8333, 0.3288], ["H", 0.0, 0.3333, 0.3288], ["Si", 0.0047, 0.5047, 0.9982], ["Si", 0.1682, 0.8388, 0.9995], ["Si", 0.0021, 0.0052, 0.0002], ["Si", 0.1701, 0.3384, 0.9998], ["Si", 0.335, 0.6721, 0.9988], ["Si", 0.3372, 0.1717, 0.0], ["Si", 0.5022, 0.5054, 0.0004], ["Si", 0.6641, 0.8366, 0.0002], ["Si", 0.5015, 0.0032, 0.9994], ["Si", 0.6696, 0.3384, 0.0008], ["Si", 0.8343, 0.6717, 0.9999], ["Si", 0.8355, 0.1703, 0.9999], ["C", 0.1686, 0.6712, 0.0124], ["C", 0.3354, 0.0036, 0.0128], ["C", 0.1689, 0.1706, 0.013], ["C", 0.3348, 0.5052, 0.0129], ["C", 0.4993, 0.8366, 0.0132], ["C", 0.5023, 0.3379, 0.0136], ["C", 0.6686, 0.6714, 0.0133], ["C", 0.8343, 0.0028, 0.013], ["C", 0.6684, 0.1697, 0.0131], ["C", 0.8377, 0.5055, 0.0125], ["C", 0.0012, 0.8379, 0.0131], ["C", 0.0024, 0.3374, 0.0126], ["Si", 0.167, 0.6674, 0.0524], ["Si", 0.3337, 0.0004, 0.0527], ["Si", 0.1669, 0.1672, 0.0528], ["Si", 0.3334, 0.501, 0.0527], ["Si", 0.4995, 0.8336, 0.0528], ["Si", 0.5002, 0.3339, 0.053], ["Si", 0.6671, 0.6675, 0.0529], ["Si", 0.8336, 0.0004, 0.0528], ["Si", 0.6668, 0.1669, 0.0528], ["Si", 0.8346, 0.5012, 0.0526], ["Si", 0.0002, 0.8341, 0.0528], ["Si", 0.0004, 0.3343, 0.0526], ["C", 0.1667, 0.5, 0.0661], ["C", 0.3333, 0.8333, 0.0661], ["C", 0.1667, 1.0, 0.0661], ["C", 0.3333, 0.3333, 0.0661], ["C", 0.5, 0.6667, 0.0661], ["C", 0.5, 0.1667, 0.0661], ["C", 0.6667, 0.5, 0.0661], ["C", 0.8333, 0.8333, 0.0661], ["C", 0.6667, 1.0, 0.0661], ["C", 0.8333, 0.3333, 0.0661], ["C", 0.0, 0.6667, 0.0661], ["C", 0.0, 0.1667, 0.0661], ["Si", 0.1667, 0.5, 0.1059], ["Si", 0.3333, 0.8333, 0.1059], ["Si", 0.1667, 1.0, 0.1059], ["Si", 0.3333, 0.3333, 0.1059], ["Si", 0.5, 0.6667, 0.1059], ["Si", 0.5, 0.1667, 0.1059], ["Si", 0.6667, 0.5, 0.1059], ["Si", 0.8333, 0.8333, 0.1059], ["Si", 0.6667, 1.0, 0.1059], ["Si", 0.8333, 0.3333, 0.1059], ["Si", 0.0, 0.6667, 0.1059], ["Si", 0.0, 0.1667, 0.1059], ["C", 0.1667, 0.6667, 0.1192], ["C", 0.3333, 0.0, 0.1192], ["C", 0.1667, 0.1667, 0.1192], ["C", 0.3333, 0.5, 0.1192], ["C", 0.5, 0.8333, 0.1192], ["C", 0.5, 0.3333, 0.1192], ["C", 0.6667, 0.6667, 0.1192], ["C", 0.8333, 0.0, 0.1192], ["C", 0.6667, 0.1667, 0.1192], ["C", 0.8333, 0.5, 0.1192], ["C", 0.0, 0.8333, 0.1192], ["C", 0.0, 0.3333, 0.1192], ["Si", 0.1667, 0.6667, 0.1589], ["Si", 0.3333, 0.0, 0.1589], ["Si", 0.1667, 0.1667, 0.1589], ["Si", 0.3333, 0.5, 0.1589], ["Si", 0.5, 0.8333, 0.1589], ["Si", 0.5, 0.3333, 0.1589], ["Si", 0.6667, 0.6667, 0.1589], ["Si", 0.8333, 0.0, 0.1589], ["Si", 0.6667, 0.1667, 0.1589], ["Si", 0.8333, 0.5, 0.1589], ["Si", 0.0, 0.8333, 0.1589], ["Si", 0.0, 0.3333, 0.1589], ["C", 1.0, 0.5, 0.172], ["C", 0.1667, 0.8333, 0.172], ["C", 0.0, 0.0, 0.172], ["C", 0.1667, 0.3333, 0.172], ["C", 0.3333, 0.6667, 0.172], ["C", 0.3333, 0.1667, 0.172], ["C", 0.5, 0.5, 0.172], ["C", 0.6667, 0.8333, 0.172], ["C", 0.5, 1.0, 0.172], ["C", 0.6667, 0.3333, 0.172], ["C", 0.8333, 0.6667, 0.172], ["C", 0.8333, 0.1667, 0.172], ["Si", 1.0, 0.5, 0.2118], ["Si", 0.1667, 0.8333, 0.2118], ["Si", 0.0, 0.0, 0.2118], ["Si", 0.1667, 0.3333, 0.2118], ["Si", 0.3333, 0.6667, 0.2118], ["Si", 0.3333, 0.1667, 0.2118], ["Si", 0.5, 0.5, 0.2118], ["Si", 0.6667, 0.8333, 0.2118], ["Si", 0.5, 1.0, 0.2118], ["Si", 0.6667, 0.3333, 0.2118], ["Si", 0.8333, 0.6667, 0.2118], ["Si", 0.8333, 0.1667, 0.2118], ["C", 0.1667, 0.6667, 0.2251], ["C", 0.3333, 0.0, 0.2251], ["C", 0.1667, 0.1667, 0.2251], ["C", 0.3333, 0.5, 0.2251], ["C", 0.5, 0.8333, 0.2251], ["C", 0.5, 0.3333, 0.2251], ["C", 0.6667, 0.6667, 0.2251], ["C", 0.8333, 0.0, 0.2251], ["C", 0.6667, 0.1667, 0.2251], ["C", 0.8333, 0.5, 0.2251], ["C", 0.0, 0.8333, 0.2251], ["C", 0.0, 0.3333, 0.2251], ["H", 0.1667, 0.6667, 0.2476], ["H", 0.3333, 0.0, 0.2476], ["H", 0.1667, 0.1667, 0.2476], ["H", 0.3333, 0.5, 0.2476], ["H", 0.5, 0.8333, 0.2476], ["H", 0.5, 0.3333, 0.2476], ["H", 0.6667, 0.6667, 0.2476], ["H", 0.8333, 0.0, 0.2476], ["H", 0.6667, 0.1667, 0.2476], ["H", 0.8333, 0.5, 0.2476], ["H", 0.0, 0.8333, 0.2476], ["H", 0.0, 0.3333, 0.2476], ["O", 0.5092, 0.0037, 0.9648], ["Zn", 0.559, 0.0813, 0.8822], ["Zn", 0.6832, 0.3295, 0.8121], ["Zn", 0.705, 0.7547, 0.7434], ["O", 0.9937, 0.8632, 0.7063], ["Zn", 0.8263, 0.6229, 0.7881], ["Zn", 0.1399, 0.7241, 0.759], ["O", 0.8193, 0.4448, 0.7799], ["O", 0.0486, 0.3232, 0.8211], ["Zn", 0.1772, 0.4814, 0.7449], ["Zn", 0.6656, 0.4912, 0.6388], ["Zn", 0.0912, 0.1919, 0.7989], ["O", 0.7973, 0.6781, 0.8272], ["Zn", 0.9879, 0.3481, 0.6289], ["O", 0.5829, 0.8259, 0.8232], ["Zn", 0.1689, 0.3797, 0.677], ["Zn", 0.9855, 0.4247, 0.7943], ["O", 0.4114, 0.534, 0.8152], ["O", 0.1716, 0.3399, 0.9652], ["O", 0.274, 0.3053, 0.8633], ["O", 0.253, 0.306, 0.7737], ["O", 0.3354, 0.1742, 0.6118], ["O", 0.7434, 0.0912, 0.8667], ["O", 0.8377, 0.4101, 0.8406], ["O", 0.7069, 0.9341, 0.7526], ["O", 0.5031, 0.5052, 0.9662], ["Zn", 0.5059, 0.8443, 0.9421], ["Zn", 0.349, 0.2072, 0.6703], ["O", 0.3109, 0.1229, 0.7079], ["O", 0.2537, 0.4024, 0.7144], ["Zn", 0.1221, 0.8435, 0.8889], ["Zn", 0.8516, 0.2343, 0.9001], ["O", 0.3419, 0.1756, 0.9656], ["O", 0.665, 0.6379, 0.7743], ["O", 0.8529, 0.5952, 0.6623], ["O", 0.6654, 0.8467, 0.6104], ["O", 0.8354, 0.6805, 0.965], ["Zn", 0.1838, 0.0167, 0.9458], ["Zn", 0.9876, 0.5585, 0.6898], ["O", 0.2808, 0.6436, 0.8456], ["O", 0.5179, 0.885, 0.9002], ["Zr", 0.4685, 0.457, 0.7795], ["O", 0.0046, 0.3968, 0.668], ["O", 0.6694, 0.338, 0.9664], ["Zr", 0.7181, 0.8895, 0.878], ["O", 0.4215, 0.3599, 0.9158], ["Zn", 0.5995, 0.3473, 0.7111], ["O", 0.5688, 0.6686, 0.8725], ["O", 0.2344, 0.9104, 0.7421], ["O", 0.805, 0.4007, 0.7076], ["O", 0.3079, 0.5613, 0.91], ["O", 0.8396, 0.174, 0.6105], ["Zn", 0.7989, 0.3359, 0.7458], ["O", 0.4867, 0.3867, 0.7392], ["O", 0.4589, 0.8943, 0.7798], ["O", 0.8157, 0.8912, 0.6645], ["O", 0.1525, 0.8299, 0.6107], ["Zn", 0.6778, 0.9031, 0.6913], ["Zn", 0.8234, 0.7258, 0.685], ["O", 0.8474, 0.0945, 0.7025], ["O", 0.8952, 0.009, 0.8003], ["O", 0.1645, 0.3435, 0.6119], ["O", 0.3881, 0.6135, 0.7629], ["Zr", 0.3617, 0.6961, 0.805], ["O", 0.9975, 0.512, 0.6101], ["O", 0.0031, 0.0103, 0.9646], ["Zn", 0.416, 0.4819, 0.8865], ["Zr", 0.9904, 0.9008, 0.8236], ["O", 0.682, 0.2281, 0.9099], ["Zr", 0.2601, 0.2398, 0.7332], ["O", 0.8365, 0.1703, 0.9654], ["Zn", 0.3607, 0.1941, 0.8933], ["Zn", 0.2939, 0.6946, 0.6913], ["Zn", 0.4723, 0.5262, 0.6954], ["Zn", 0.4317, 0.0265, 0.753], ["O", 0.8272, 0.6722, 0.6104], ["O", 0.6613, 0.1155, 0.6621], ["Zn", 0.5293, 0.1691, 0.6335], ["Zn", 0.0379, 0.9064, 0.7475], ["Zn", 0.3736, 0.7136, 0.8808], ["O", 0.3839, 0.0452, 0.6611], ["O", 0.1685, 0.0288, 0.9052], ["O", 0.1748, 0.7561, 0.6699], ["O", 0.4821, 0.8593, 0.7053], ["Zn", 0.8323, 0.842, 0.6274], ["O", 0.3412, 0.6773, 0.9639], ["O", 0.9204, 0.9666, 0.8588], ["O", 0.8035, 0.9036, 0.913], ["O", 0.51, 0.5111, 0.6127], ["O", 0.1583, 0.6184, 0.7892], ["O", 0.0031, 0.8047, 0.7821], ["O", 0.1753, 0.0841, 0.8186], ["Zn", 0.3087, 0.8646, 0.6363], ["O", 0.3295, 0.6881, 0.6114], ["O", 0.4299, 0.128, 0.8641], ["Zn", 0.3618, 0.2087, 0.8349], ["Zn", 0.9873, 0.0355, 0.6887], ["O", 0.0208, 0.2347, 0.9064], ["Zn", 0.0756, 0.1261, 0.8818], ["O", 0.6613, 0.3398, 0.6125], ["Zn", 0.6803, 0.0117, 0.6311], ["O", 0.0142, 0.5149, 0.9637], ["O", 0.4969, 0.9964, 0.6109], ["Zn", 0.1809, 0.5997, 0.9345], ["O", 0.3514, 0.5701, 0.6697], ["Zn", 0.341, 0.4683, 0.9425], ["Zn", 0.9878, 0.6702, 0.946], ["O", 0.1536, 0.1913, 0.6672], ["Zn", 0.8231, 0.2486, 0.6857], ["O", 0.6554, 0.8355, 0.9659], ["Zn", 0.227, 0.4346, 0.8425], ["O", 0.065, 0.7974, 0.8509], ["Zn", 0.6075, 0.6496, 0.8329], ["O", 0.7195, 0.1668, 0.8056], ["O", 0.5286, 0.3964, 0.6743], ["O", 0.1605, 0.8439, 0.965], ["Zn", 0.8586, 0.237, 0.8397], ["O", 0.5865, 0.1641, 0.7307], ["Zn", 0.4802, 0.8007, 0.744], ["Zn", 0.9986, 0.6686, 0.6327], ["O", 0.6505, 0.7023, 0.7058], ["Zn", 0.9231, 0.6032, 0.8472], ["Zn", 0.5203, 0.3474, 0.9474], ["Zn", 0.1969, 0.9068, 0.6986], ["Zn", 0.1612, 0.1652, 0.6272], ["Zn", 0.6722, 0.1755, 0.9478], ["O", 0.1403, 0.6157, 0.7221], ["O", 0.088, 0.685, 0.9119], ["Zn", 0.8172, 0.8358, 0.9479], ["Zn", 0.5131, 0.0553, 0.6933], ["O", 0.9987, 0.0041, 0.6096], ["O", 0.5093, 0.3346, 0.8069], ["Zr", 0.6946, 0.9803, 0.7951], ["Zn", 0.3879, 0.5704, 0.6307], ["Zn", 0.0041, 0.185, 0.9453], ["O", 0.0528, 0.0893, 0.7403], ["O", 0.9753, 0.3219, 0.7564], ["Zn", 0.8909, 0.1245, 0.7423]]}, "structure_after_r2scan": {"lattice_angstrom": [[9.228, 5.328, 0.0], [-9.228, 5.328, 0.0], [0.0, 0.0, 47.549]], "sites_fractional": [["Si", 0.9994, 0.5019, 0.5763], ["Si", 0.1627, 0.832, 0.577], ["Si", 0.998, 1.0, 0.5749], ["Si", 0.1674, 0.3373, 0.5762], ["Si", 0.3323, 0.6711, 0.5775], ["Si", 0.3335, 0.1672, 0.5758], ["Si", 0.5019, 0.5003, 0.5778], ["Si", 0.6655, 0.8332, 0.5759], ["Si", 0.4988, 0.9978, 0.5752], ["Si", 0.6647, 0.3312, 0.5768], ["Si", 0.8315, 0.6661, 0.5756], ["Si", 0.8331, 0.1664, 0.5758], ["C", 0.1659, 0.6678, 0.5633], ["C", 0.3312, 0.9986, 0.5634], ["C", 0.1667, 0.169, 0.5632], ["C", 0.3353, 0.5035, 0.5645], ["C", 0.499, 0.8325, 0.5629], ["C", 0.5002, 0.3343, 0.5633], ["C", 0.6654, 0.6662, 0.5633], ["C", 0.8317, 0.9998, 0.5624], ["C", 0.6658, 0.1662, 0.5632], ["C", 0.8313, 0.4988, 0.5635], ["C", 0.9984, 0.8328, 0.5629], ["C", 0.9999, 0.3347, 0.5634], ["Si", 0.1667, 0.667, 0.5236], ["Si", 0.3326, 0.9993, 0.5235], ["Si", 0.1667, 0.1673, 0.5233], ["Si", 0.3341, 0.5009, 0.524], ["Si", 0.4996, 0.8328, 0.5233], ["Si", 0.5002, 0.3338, 0.5236], ["Si", 0.6661, 0.6664, 0.5235], ["Si", 0.8327, 0.9998, 0.5231], ["Si", 0.6665, 0.1667, 0.5234], ["Si", 0.8327, 0.4995, 0.5235], ["Si", 0.9997, 0.8328, 0.5233], ["Si", 0.0, 0.3336, 0.5235], ["C", 0.1667, 0.5, 0.5103], ["C", 0.3333, 0.8333, 0.5103], ["C", 0.1667, 1.0, 0.5103], ["C", 0.3333, 0.3333, 0.5103], ["C", 0.5, 0.6667, 0.5103], ["C", 0.5, 0.1667, 0.5103], ["C", 0.6667, 0.5, 0.5103], ["C", 0.8333, 0.8333, 0.5103], ["C", 0.6667, 1.0, 0.5103], ["C", 0.8333, 0.3333, 0.5103], ["C", 0.0, 0.6667, 0.5103], ["C", 0.0, 0.1667, 0.5103], ["Si", 0.1667, 0.5, 0.4704], ["Si", 0.3333, 0.8333, 0.4704], ["Si", 0.1667, 1.0, 0.4704], ["Si", 0.3333, 0.3333, 0.4704], ["Si", 0.5, 0.6667, 0.4704], ["Si", 0.5, 0.1667, 0.4704], ["Si", 0.6667, 0.5, 0.4704], ["Si", 0.8333, 0.8333, 0.4704], ["Si", 0.6667, 1.0, 0.4704], ["Si", 0.8333, 0.3333, 0.4704], ["Si", 0.0, 0.6667, 0.4704], ["Si", 0.0, 0.1667, 0.4704], ["C", 0.1667, 0.6667, 0.4572], ["C", 0.3333, 0.0, 0.4572], ["C", 0.1667, 0.1667, 0.4572], ["C", 0.3333, 0.5, 0.4572], ["C", 0.5, 0.8333, 0.4572], ["C", 0.5, 0.3333, 0.4572], ["C", 0.6667, 0.6667, 0.4572], ["C", 0.8333, 0.0, 0.4572], ["C", 0.6667, 0.1667, 0.4572], ["C", 0.8333, 0.5, 0.4572], ["C", 0.0, 0.8333, 0.4572], ["C", 0.0, 0.3333, 0.4572], ["Si", 0.1667, 0.6667, 0.4175], ["Si", 0.3333, 0.0, 0.4175], ["Si", 0.1667, 0.1667, 0.4175], ["Si", 0.3333, 0.5, 0.4175], ["Si", 0.5, 0.8333, 0.4175], ["Si", 0.5, 0.3333, 0.4175], ["Si", 0.6667, 0.6667, 0.4175], ["Si", 0.8333, 0.0, 0.4175], ["Si", 0.6667, 0.1667, 0.4175], ["Si", 0.8333, 0.5, 0.4175], ["Si", 0.0, 0.8333, 0.4175], ["Si", 0.0, 0.3333, 0.4175], ["C", 1.0, 0.5, 0.4043], ["C", 0.1667, 0.8333, 0.4043], ["C", 0.0, 0.0, 0.4043], ["C", 0.1667, 0.3333, 0.4043], ["C", 0.3333, 0.6667, 0.4043], ["C", 0.3333, 0.1667, 0.4043], ["C", 0.5, 0.5, 0.4043], ["C", 0.6667, 0.8333, 0.4043], ["C", 0.5, 1.0, 0.4043], ["C", 0.6667, 0.3333, 0.4043], ["C", 0.8333, 0.6667, 0.4043], ["C", 0.8333, 0.1667, 0.4043], ["Si", 1.0, 0.5, 0.3645], ["Si", 0.1667, 0.8333, 0.3645], ["Si", 0.0, 0.0, 0.3645], ["Si", 0.1667, 0.3333, 0.3645], ["Si", 0.3333, 0.6667, 0.3645], ["Si", 0.3333, 0.1667, 0.3645], ["Si", 0.5, 0.5, 0.3645], ["Si", 0.6667, 0.8333, 0.3645], ["Si", 0.5, 1.0, 0.3645], ["Si", 0.6667, 0.3333, 0.3645], ["Si", 0.8333, 0.6667, 0.3645], ["Si", 0.8333, 0.1667, 0.3645], ["C", 0.1667, 0.6667, 0.3513], ["C", 0.3333, 0.0, 0.3513], ["C", 0.1667, 0.1667, 0.3513], ["C", 0.3333, 0.5, 0.3513], ["C", 0.5, 0.8333, 0.3513], ["C", 0.5, 0.3333, 0.3513], ["C", 0.6667, 0.6667, 0.3513], ["C", 0.8333, 0.0, 0.3513], ["C", 0.6667, 0.1667, 0.3513], ["C", 0.8333, 0.5, 0.3513], ["C", 0.0, 0.8333, 0.3513], ["C", 0.0, 0.3333, 0.3513], ["H", 0.1667, 0.6667, 0.3288], ["H", 0.3333, 0.0, 0.3288], ["H", 0.1667, 0.1667, 0.3288], ["H", 0.3333, 0.5, 0.3288], ["H", 0.5, 0.8333, 0.3288], ["H", 0.5, 0.3333, 0.3288], ["H", 0.6667, 0.6667, 0.3288], ["H", 0.8333, 0.0, 0.3288], ["H", 0.6667, 0.1667, 0.3288], ["H", 0.8333, 0.5, 0.3288], ["H", 0.0, 0.8333, 0.3288], ["H", 0.0, 0.3333, 0.3288], ["Si", 0.0034, 0.4994, 0.9989], ["Si", 0.1672, 0.8338, 0.9998], ["Si", 0.002, 0.0009, 0.0006], ["Si", 0.1693, 0.3346, 0.0003], ["Si", 0.334, 0.6679, 0.9992], ["Si", 0.3357, 0.1676, 0.0002], ["Si", 0.5034, 0.5011, 0.0008], ["Si", 0.6634, 0.8329, 0.0005], ["Si", 0.5006, 0.9993, 0.9993], ["Si", 0.6697, 0.3341, 0.0007], ["Si", 0.8339, 0.6669, 0.0005], ["Si", 0.8357, 0.1665, 0.9999], ["C", 0.168, 0.667, 0.0126], ["C", 0.3346, 0.0001, 0.0128], ["C", 0.1683, 0.1674, 0.0132], ["C", 0.3355, 0.5019, 0.0129], ["C", 0.4984, 0.8331, 0.0132], ["C", 0.5022, 0.3339, 0.0135], ["C", 0.6683, 0.668, 0.0134], ["C", 0.8339, 0.9992, 0.013], ["C", 0.6681, 0.1659, 0.0129], ["C", 0.8368, 0.5011, 0.0128], ["C", 0.0009, 0.834, 0.0133], ["C", 0.0019, 0.3334, 0.013], ["Si", 0.167, 0.6667, 0.0525], ["Si", 0.3336, 0.9998, 0.0526], ["Si", 0.1668, 0.1666, 0.0529], ["Si", 0.3335, 0.5005, 0.0528], ["Si", 0.4992, 0.8331, 0.0528], ["Si", 0.5002, 0.3332, 0.053], ["Si", 0.667, 0.6669, 0.053], ["Si", 0.8334, 0.9997, 0.0528], ["Si", 0.6668, 0.1662, 0.0527], ["Si", 0.8343, 0.5003, 0.0527], ["Si", 0.0001, 0.8335, 0.0529], ["Si", 0.0002, 0.3335, 0.0527], ["C", 0.1667, 0.5, 0.0661], ["C", 0.3333, 0.8333, 0.0661], ["C", 0.1667, 1.0, 0.0661], ["C", 0.3333, 0.3333, 0.0661], ["C", 0.5, 0.6667, 0.0661], ["C", 0.5, 0.1667, 0.0661], ["C", 0.6667, 0.5, 0.0661], ["C", 0.8333, 0.8333, 0.0661], ["C", 0.6667, 1.0, 0.0661], ["C", 0.8333, 0.3333, 0.0661], ["C", 0.0, 0.6667, 0.0661], ["C", 0.0, 0.1667, 0.0661], ["Si", 0.1667, 0.5, 0.1059], ["Si", 0.3333, 0.8333, 0.1059], ["Si", 0.1667, 1.0, 0.1059], ["Si", 0.3333, 0.3333, 0.1059], ["Si", 0.5, 0.6667, 0.1059], ["Si", 0.5, 0.1667, 0.1059], ["Si", 0.6667, 0.5, 0.1059], ["Si", 0.8333, 0.8333, 0.1059], ["Si", 0.6667, 1.0, 0.1059], ["Si", 0.8333, 0.3333, 0.1059], ["Si", 0.0, 0.6667, 0.1059], ["Si", 0.0, 0.1667, 0.1059], ["C", 0.1667, 0.6667, 0.1192], ["C", 0.3333, 0.0, 0.1192], ["C", 0.1667, 0.1667, 0.1192], ["C", 0.3333, 0.5, 0.1192], ["C", 0.5, 0.8333, 0.1192], ["C", 0.5, 0.3333, 0.1192], ["C", 0.6667, 0.6667, 0.1192], ["C", 0.8333, 0.0, 0.1192], ["C", 0.6667, 0.1667, 0.1192], ["C", 0.8333, 0.5, 0.1192], ["C", 0.0, 0.8333, 0.1192], ["C", 0.0, 0.3333, 0.1192], ["Si", 0.1667, 0.6667, 0.1589], ["Si", 0.3333, 0.0, 0.1589], ["Si", 0.1667, 0.1667, 0.1589], ["Si", 0.3333, 0.5, 0.1589], ["Si", 0.5, 0.8333, 0.1589], ["Si", 0.5, 0.3333, 0.1589], ["Si", 0.6667, 0.6667, 0.1589], ["Si", 0.8333, 0.0, 0.1589], ["Si", 0.6667, 0.1667, 0.1589], ["Si", 0.8333, 0.5, 0.1589], ["Si", 0.0, 0.8333, 0.1589], ["Si", 0.0, 0.3333, 0.1589], ["C", 1.0, 0.5, 0.172], ["C", 0.1667, 0.8333, 0.172], ["C", 0.0, 0.0, 0.172], ["C", 0.1667, 0.3333, 0.172], ["C", 0.3333, 0.6667, 0.172], ["C", 0.3333, 0.1667, 0.172], ["C", 0.5, 0.5, 0.172], ["C", 0.6667, 0.8333, 0.172], ["C", 0.5, 1.0, 0.172], ["C", 0.6667, 0.3333, 0.172], ["C", 0.8333, 0.6667, 0.172], ["C", 0.8333, 0.1667, 0.172], ["Si", 1.0, 0.5, 0.2118], ["Si", 0.1667, 0.8333, 0.2118], ["Si", 0.0, 0.0, 0.2118], ["Si", 0.1667, 0.3333, 0.2118], ["Si", 0.3333, 0.6667, 0.2118], ["Si", 0.3333, 0.1667, 0.2118], ["Si", 0.5, 0.5, 0.2118], ["Si", 0.6667, 0.8333, 0.2118], ["Si", 0.5, 1.0, 0.2118], ["Si", 0.6667, 0.3333, 0.2118], ["Si", 0.8333, 0.6667, 0.2118], ["Si", 0.8333, 0.1667, 0.2118], ["C", 0.1667, 0.6667, 0.2251], ["C", 0.3333, 0.0, 0.2251], ["C", 0.1667, 0.1667, 0.2251], ["C", 0.3333, 0.5, 0.2251], ["C", 0.5, 0.8333, 0.2251], ["C", 0.5, 0.3333, 0.2251], ["C", 0.6667, 0.6667, 0.2251], ["C", 0.8333, 0.0, 0.2251], ["C", 0.6667, 0.1667, 0.2251], ["C", 0.8333, 0.5, 0.2251], ["C", 0.0, 0.8333, 0.2251], ["C", 0.0, 0.3333, 0.2251], ["H", 0.1667, 0.6667, 0.2476], ["H", 0.3333, 0.0, 0.2476], ["H", 0.1667, 0.1667, 0.2476], ["H", 0.3333, 0.5, 0.2476], ["H", 0.5, 0.8333, 0.2476], ["H", 0.5, 0.3333, 0.2476], ["H", 0.6667, 0.6667, 0.2476], ["H", 0.8333, 0.0, 0.2476], ["H", 0.6667, 0.1667, 0.2476], ["H", 0.8333, 0.5, 0.2476], ["H", 0.0, 0.8333, 0.2476], ["H", 0.0, 0.3333, 0.2476], ["O", 0.5072, 0.9972, 0.9646], ["Zn", 0.5545, 0.0347, 0.8818], ["Zn", 0.6936, 0.2781, 0.8083], ["Zn", 0.7625, 0.7252, 0.7409], ["O", 0.9408, 0.7765, 0.7191], ["Zn", 0.8261, 0.5747, 0.7905], ["Zn", 0.1309, 0.6668, 0.7625], ["O", 0.8392, 0.4101, 0.7786], ["O", 0.0529, 0.2619, 0.8217], ["Zn", 0.1958, 0.4348, 0.7512], ["Zn", 0.6717, 0.4867, 0.6338], ["Zn", 0.0888, 0.1345, 0.7965], ["O", 0.7965, 0.626, 0.8291], ["Zn", 0.9873, 0.3361, 0.6289], ["O", 0.5877, 0.7763, 0.824], ["Zn", 0.1566, 0.3383, 0.6809], ["Zn", 0.9884, 0.3745, 0.7982], ["O", 0.4239, 0.4839, 0.8168], ["O", 0.1738, 0.3388, 0.9656], ["O", 0.2725, 0.2568, 0.8651], ["O", 0.2639, 0.2843, 0.7748], ["O", 0.3329, 0.1675, 0.6103], ["O", 0.7405, 0.0453, 0.8665], ["O", 0.8612, 0.3678, 0.8361], ["O", 0.7205, 0.8832, 0.7524], ["O", 0.5074, 0.4985, 0.9663], ["Zn", 0.5054, 0.8383, 0.9423], ["Zn", 0.3345, 0.156, 0.6745], ["O", 0.2062, 0.0365, 0.7053], ["O", 0.2558, 0.3554, 0.7166], ["Zn", 0.1312, 0.8191, 0.8896], ["Zn", 0.8446, 0.1823, 0.9005], ["O", 0.3384, 0.1708, 0.9657], ["O", 0.6771, 0.5832, 0.7693], ["O", 0.836, 0.5536, 0.6609], ["O", 0.6694, 0.8375, 0.6105], ["O", 0.8343, 0.672, 0.9656], ["Zn", 0.1857, 0.0062, 0.9465], ["Zn", 0.965, 0.505, 0.6862], ["O", 0.2841, 0.5909, 0.845], ["O", 0.5126, 0.8448, 0.9003], ["Zr", 0.4837, 0.412, 0.7807], ["O", 0.9891, 0.3457, 0.6687], ["O", 0.6701, 0.3316, 0.9663], ["Zr", 0.7161, 0.8467, 0.8784], ["O", 0.4697, 0.3322, 0.9105], ["Zn", 0.5941, 0.2864, 0.7135], ["O", 0.5605, 0.6266, 0.8748], ["O", 0.2242, 0.8507, 0.7435], ["O", 0.7978, 0.3455, 0.7074], ["O", 0.2953, 0.5238, 0.9109], ["O", 0.8348, 0.1667, 0.6104], ["Zn", 0.8928, 0.3687, 0.7425], ["O", 0.4748, 0.2992, 0.7437], ["O", 0.4671, 0.8394, 0.7796], ["O", 0.8526, 0.8528, 0.6668], ["O", 0.1528, 0.823, 0.6116], ["Zn", 0.6997, 0.8724, 0.6903], ["Zn", 0.8095, 0.6742, 0.6868], ["O", 0.8808, 0.0606, 0.7047], ["O", 0.8867, 0.9417, 0.8028], ["O", 0.1695, 0.3437, 0.6115], ["O", 0.4094, 0.5655, 0.7644], ["Zr", 0.3745, 0.6459, 0.8054], ["O", 0.9983, 0.5025, 0.6108], ["O", 0.0046, 0.0037, 0.9651], ["Zn", 0.402, 0.4364, 0.8901], ["Zr", 0.9934, 0.8527, 0.8265], ["O", 0.6786, 0.1842, 0.9087], ["Zr", 0.2601, 0.1928, 0.7363], ["O", 0.8392, 0.1653, 0.9653], ["Zn", 0.3714, 0.1568, 0.8919], ["Zn", 0.2651, 0.6391, 0.6954], ["Zn", 0.462, 0.4887, 0.6935], ["Zn", 0.4322, 0.9411, 0.749], ["O", 0.8293, 0.665, 0.6105], ["O", 0.665, 0.0123, 0.6685], ["Zn", 0.4912, 0.1552, 0.6289], ["Zn", 0.0513, 0.8664, 0.7564], ["Zn", 0.375, 0.6709, 0.8803], ["O", 0.3892, 0.0165, 0.6592], ["O", 0.1758, 0.0018, 0.906], ["O", 0.1453, 0.7069, 0.6728], ["O", 0.4479, 0.7952, 0.7091], ["Zn", 0.8371, 0.8391, 0.6277], ["O", 0.3382, 0.6673, 0.9638], ["O", 0.924, 0.9209, 0.861], ["O", 0.8028, 0.8775, 0.9133], ["O", 0.5075, 0.5013, 0.6129], ["O", 0.1708, 0.5535, 0.7878], ["O", 0.0181, 0.7441, 0.7877], ["O", 0.1763, 0.0344, 0.818], ["Zn", 0.3097, 0.8362, 0.6348], ["O", 0.3326, 0.6803, 0.6124], ["O", 0.408, 0.0541, 0.8637], ["Zn", 0.3644, 0.1507, 0.8339], ["Zn", 0.0156, 0.0086, 0.6873], ["O", 0.0216, 0.202, 0.9064], ["Zn", 0.078, 0.0906, 0.8829], ["O", 0.655, 0.3233, 0.6117], ["Zn", 0.6717, 0.0024, 0.6289], ["O", 0.0107, 0.504, 0.9644], ["O", 0.4986, 0.9925, 0.61], ["Zn", 0.1642, 0.5676, 0.9342], ["O", 0.3304, 0.5287, 0.6703], ["Zn", 0.3509, 0.4914, 0.9472], ["Zn", 0.9852, 0.6595, 0.9469], ["O", 0.1632, 0.1745, 0.6645], ["Zn", 0.8159, 0.1875, 0.6885], ["O", 0.6537, 0.8292, 0.9661], ["Zn", 0.2319, 0.3811, 0.842], ["O", 0.0679, 0.7484, 0.8528], ["Zn", 0.609, 0.5965, 0.837], ["O", 0.7293, 0.1169, 0.8051], ["O", 0.5085, 0.3417, 0.6805], ["O", 0.1591, 0.8334, 0.9654], ["Zn", 0.8638, 0.1807, 0.8394], ["O", 0.5407, 0.0885, 0.7232], ["Zn", 0.5108, 0.7351, 0.7417], ["Zn", 0.9964, 0.6576, 0.6333], ["O", 0.6344, 0.6685, 0.7056], ["Zn", 0.9322, 0.5542, 0.848], ["Zn", 0.5154, 0.3367, 0.9478], ["Zn", 0.1464, 0.8268, 0.7046], ["Zn", 0.1619, 0.1615, 0.6256], ["Zn", 0.6743, 0.1714, 0.948], ["O", 0.1067, 0.5414, 0.7256], ["O", 0.0762, 0.6558, 0.9127], ["Zn", 0.8178, 0.829, 0.9496], ["Zn", 0.4902, 0.9775, 0.6894], ["O", 0.9976, 0.001, 0.6092], ["O", 0.5195, 0.2851, 0.8087], ["Zr", 0.695, 0.9259, 0.7947], ["Zn", 0.3566, 0.5301, 0.6305], ["Zn", 0.0107, 0.18, 0.9463], ["O", 0.0658, 0.0476, 0.7549], ["O", 0.989, 0.2726, 0.759], ["Zn", 0.9019, 0.0767, 0.7447]]}, "definitions": "The barrier for holes is the channel's valence edge less the insulator's, and that for electrons is the insulator's conduction edge less the channel's. By our own rule, the glass's valence edge passes over one filled level for every 20 anions, which in oxides usually puts it 0.2 to 0.7 eV under the highest, and with nitrogen can put it further. Its conduction edge passes over up to as many empty levels that are spread over fewer than ten atoms.", "run_times": ["r²SCAN and HSE06 on the channel's crystal (8 atoms): 8 s on 16 vCPUs (Intel Xeon).", "melt, quench and vibrations of the glass with PET-MAD, 6 runs (134 atoms): 2,871 to 3,085 s each on 4 vCPUs (AMD EPYC).", "r²SCAN relaxation of the glass in the DFT code, 6 runs (134 atoms): 192 to 820 s each on 16 vCPUs (AMD EPYC, Intel Xeon).", "levels of the glass in the DFT code, once with HSE06 and twice with dielectric-dependent PBE0, 6 runs (134 atoms): 472 to 1,155 s each on 16 vCPUs (AMD EPYC, Intel Xeon).", "melt and quench of the insulator on the channel with PET-MAD, 10 runs (306 atoms): 1,119 to 6,105 s each on 16 vCPUs (AMD EPYC, Intel Xeon).", "r²SCAN relaxation of the stack in the DFT code, 10 runs (402 atoms): 207 to 806 s each on 16 vCPUs (AMD EPYC, Intel Xeon)."]}